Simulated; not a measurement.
{"formula": "Cu4Ge", "space_group": "Imma", "property": "electric field gradients and quadrupole couplings", "method": {"name": "r²SCAN", "program": "dft", "known_error": "In our tests on 74 crystals, 83 quadrupole couplings of various elements lay typically 10% from the measured ones, and within 25% four times in five, though small ones can be far off."}, "notes": ["The gradients are for atoms at rest. Vzz is the tensor's principal value of largest size. A coupling is the size of eQVzz/h, for the isotope's tabulated quadrupole moment Q (Stone, IAEA, INDC(NDS)-0833, 2021). A site's number counts its element's sites in the structure's order."], "caution": "Some of these results are doubtful; see the notes after them.", "structure": {"cell": {"a": 3.933, "b": 5.019, "c": 12.464}, "sites": [["Cu", "4a", 0, 0, 0], ["Cu", "4e", 0, 0.25, 0.3923], ["Cu", "8h", 0, 0.005, 0.1952], ["Ge", "4e", 0, 0.25, 0.6089]], "relaxed_in": "r²SCAN", "starting_structure": "a calculated one from the Alexandria database"}, "values": {"sites": {"Cu1": {"Vzz_1e21_V_per_m2": -3.06, "asymmetry": 0.14, "Vzz_axis": "at 39° to its shortest bond (to Cu)", "isotope": "63Cu", "quadrupole_coupling_size_MHz": 16.3, "highest_NQR_line_MHz": 8.18}, "Cu2": {"Vzz_1e21_V_per_m2": -2.28, "asymmetry": 0.32, "Vzz_axis": "along a", "isotope": "63Cu", "quadrupole_coupling_size_MHz": 12.1, "highest_NQR_line_MHz": 6.17}, "Cu3": {"Vzz_1e21_V_per_m2": 0.75, "asymmetry": 0.08, "Vzz_axis": "at 71° to its shortest bond (to Cu)", "isotope": "63Cu", "quadrupole_coupling_size_MHz": 3.99, "highest_NQR_line_MHz": 2.0}, "Ge": {"Vzz_1e21_V_per_m2": -3.85, "asymmetry": 0.89, "isotope": "73Ge", "quadrupole_coupling_size_MHz": 18.2, "highest_NQR_line_MHz": 2.83}}}, "ground_state": {"method": "r²SCAN", "program": "dft", "energy_above_hull_meV_per_atom": 63, "magnetic_order": "none"}, "notes_on_the_results": {"notes": ["By Löwdin's projections, Cu1's d orbitals hold 9.77 electrons, and dxy + dx²−y² − (dxz + dyz)/2 − dz² is −0.02, with z along the axis of Vzz; Cu2's d orbitals hold 9.76 electrons, and dxy + dx²−y² − (dxz + dyz)/2 − dz² is −0.04, with z along the axis of Vzz; Cu3's d orbitals hold 9.77 electrons, and dxy + dx²−y² − (dxz + dyz)/2 − dz² is 0.00, with z along the axis of Vzz. These counts move charge from anions to cations, so they compare only between sites with like neighbours, and to about 0.03 electron. A positive imbalance makes Vzz more positive, but uneven p orbitals, which aren't counted, often outweigh it.", "At Ge, a coarser mesh of k-points may change the gradient by up to a quarter, or by 0.04 × 10²¹ V/m² where it is small.", "Where the asymmetry is near 1, Vzz's sign and axis say little.", "The remaining notes are on the crystal's structure and ground state.", "Another structure of this formula, one from Alexandria in space group C2/m, lies 22 meV per atom below the crystal."]}, "run_times": {"this_property": ["r²SCAN single point with electric field gradients, 2 runs (10 atoms): 23 s (1,600 k-points) and 52 s (3,840 k-points) on 16 vCPUs (AMD EPYC).", "r²SCAN single point (10 atoms, 800 k-points): 73 s on 4 vCPUs (AMD EPYC).", "Together these used 25 vCPU-minutes."]}}